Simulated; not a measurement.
{"formula": "CaFe4Sb12", "space_group": "Im-3", "property": "relaxed structure and ground state", "method": {"name": "r²SCAN+rVV10", "program": "dft", "spin_orbit_shift_from": {"band gap": "r²SCAN+rVV10+SOC", "formation energy": "r²SCAN+rVV10+SOC"}, "in_general": "The crystal is relaxed with density functional theory in a plane-wave PAW code, using r²SCAN+rVV10, with spin. That is r²SCAN, a meta-GGA functional, with the nonlocal rVV10 term for dispersion forces. DFT starts from a learned potential's guess (PET-MAD or PET-OMat) where that lies near the starting structure, and from the starting structure too where the guess goes far. A few collinear magnetic orders are tried wherever a moment survives, and the relaxation keeps the starting symmetry unless such an order lowers it. All this is at 0 K, for perfectly ordered crystals, without zero-point energy, spin–orbit coupling or a Hubbard U.", "caveats": ["In our tests, without rVV10, r²SCAN made most magnetic metals' net moments too large, a few by over half. A weak moment can be several times too large, and even a large one may not be real.", "r²SCAN puts the magnetic metals Cr, Fe and Co too low in energy beside many of their compounds, so one that has been made can seem unstable, most of all where that element is among its competing phases. In our tests, the formation energies of CoSb, Co₂P, Zr₂Co, HfCo₂, FeGe, FeSi and Cr₃Si lay about 0.1 to 0.2 eV per atom above measured ones, but those of Pt's alloys with Cr or Fe (CrPt₃, FePt, FePt₃ and Fe₃Pt) lay about as far below."]}, "notes": ["r²SCAN puts the magnetic metals Cr, Fe and Co too low in energy beside many of their compounds, so one that has been made can seem unstable, most of all where that element is among its competing phases. In our tests, the formation energies of CoSb, Co₂P, Zr₂Co, HfCo₂, FeGe, FeSi and Cr₃Si lay about 0.1 to 0.2 eV per atom above measured ones, but those of Pt's alloys with Cr or Fe (CrPt₃, FePt, FePt₃ and Fe₃Pt) lay about as far below.", "In our tests, without rVV10, r²SCAN made most magnetic metals' net moments too large, a few by over half. A weak moment can be several times too large, and even a large one may not be real."], "values": {"volume_Å3_per_atom": 22.56, "density_g_per_cm3": 7.47, "formation_energy_eV_per_atom": -0.101, "cohesive_energy_eV_per_atom": 3.36, "band_gap_eV": 0.0, "formation_energy_with_spin_orbit_eV_per_atom": -0.098, "band_gap_with_spin_orbit_eV": 0.0, "magnetic_order": "antiferromagnetic", "net_spin_moment_μB_per_formula_unit": 0.0, "largest_atomic_spin_moment_μB": 1.38}, "structure": {"cell": {"a": 9.154}, "sites": [["Ca", "2a", 0, 0, 0], ["Fe", "8c", 0.25, 0.25, 0.25], ["Sb", "24g", 0, 0.1601, 0.3363]], "relaxed_in": "r²SCAN+rVV10", "starting_structure": "a calculated one from the Materials Project", "before_relaxation": {"space_group": "Im-3", "cell": {"a": 9.159}, "sites": [["Ca", "2a", 0, 0, 0], ["Fe", "8c", 0.25, 0.25, 0.25], ["Sb", "24g", 0, 0.1606, 0.3349]]}}, "notes_on_the_results": {"notes": ["Relaxed CaFe₄Sb₁₂: space group Im-3, 17 atoms in the primitive cell, 22.56 Å³ per atom, 7.47 g/cm³", "Neighbours: Ca has 12 Sb at 3.41 Å [distorted icosahedron]. Fe has 6 Sb at 2.56 Å [octahedron, angles 85 to 95°]. Sb has 2 Fe at 2.56 Å (127° apart), 2 Sb at 2.93 and 3.00 Å and 1 Ca at 3.41 Å. The shortest Ca–Fe distance is 3.96 Å.", "Formation energy: −0.101 eV per atom, from fcc Ca (space group Fm-3m), ferromagnetic bcc Fe (space group Im-3m) and rhombohedral Sb (space group R-3m).", "Magnetism: antiferromagnetic, with no net moment. Spins are opposed in all of the Fe–Fe pairs at 4.58 Å and in none at 6.47 Å. The spins form alternating (111) layers, 2.6 Å apart. The moments within atomic spheres, whose radii are about 0.4 of each atom's shortest bond and so grow with it, are Fe ±1.38 μB.", "This is the lowest state found from 11 collinear starts. On the structure relaxed from parallel spins, rougher runs with fewer k-points give the states these energies in meV per Fe, by the share of Fe–Fe pairs that are opposed: this order (all at 4.56 Å), −31; 2/3 at 4.56 Å, −11.7; half at 4.56 Å, −11.3; 1/3 at 4.56 Å, −4.2; parallel (0.8 μB on Fe), 0. With each relaxed and with the full k-points, this state lies 38 meV per Fe below parallel spins. The list leaves out the state without moments, which lies at +129.", "Band gap (r²SCAN+rVV10): none, so it is a metal. The density of states at the Fermi level, averaged over about 0.1 eV, is 0.26 per eV per atom.", "In r²SCAN+rVV10 it is a metal with spin–orbit coupling and without it. The coupling raises the density of states at the Fermi level by 0.01 per eV per atom, to 0.27.", "Spin moments in μB with the coupling (and without it, on the same k-mesh), given without their signs, and started from the ground state's own along c: Fe 1.38 (1.37). Orbital moments aren't counted.", "In r²SCAN+rVV10 the coupling raises the formation energy by 0.003 eV per atom, to −0.098."]}, "run_times": {"this_calculation": ["r²SCAN+rVV10 single point, 3 runs (17 atoms): from 8 s (5×5×5 k-mesh, light settings) to 14 s (3×3×3 k-mesh, spin-polarised) on 4 vCPUs (AMD EPYC), summing to 31 s.", "r²SCAN+rVV10 single point, 16 runs (spin-polarised): from 6 s (17 atoms, 5×5×5 k-mesh, light settings) to 28 s (17 atoms, 256 k-points) on 16 vCPUs (AMD EPYC), summing to 4.9 min.", "r²SCAN+rVV10 relaxation, 5 runs (spin-polarised): from 15 s (17 atoms, 5×5×5 k-mesh, 5 steps) to 37 s (34 atoms, 54 k-points, 5 steps) on 16 vCPUs (AMD EPYC), summing to 1.9 min.", "r²SCAN+rVV10 single point with band energies (34 atoms, 128 k-points, bands at 32 k-points, spin-polarised): 74 s on 16 vCPUs (AMD EPYC).", "r²SCAN+rVV10 single point with density of states (34 atoms, 32 k-points, 256-point k-mesh for the density of states, spin-polarised): 30 s on 16 vCPUs (AMD EPYC).", "r²SCAN+rVV10+SOC single point with density of states (34 atoms, 32 k-points, 256-point k-mesh for the density of states): 38 min on 16 vCPUs (AMD EPYC).", "Together these used 12 vCPU-hours."]}}